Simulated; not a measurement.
{"formula": "CsSn2VBr8", "space_group": "P-1", "property": "Bader charges", "method": {"name": "r²SCAN+U+rVV10 (U = 1 eV on V), with Bader's analysis of the density", "program": "our DFT code", "known_error": "In our tests on over 100 crystals, our DFT code's and VASP's mean charges of an element differed by 0.01 e in the median, and by about 0.3 e at most, in perchlorates, where our DFT code's match a calculation with all the electrons."}, "notes": ["A Bader charge is not an oxidation state: in a salt it's usually smaller, and in an alloy it also counts how the atoms share the space.", "Our own script averages the atoms' charges, and gives any maximum of the density on a bond between two like atoms of a non-metal or metalloid to those atoms.", "The values leave out spin–orbit coupling.", "The remaining notes are on the crystal's structure and ground state.", "In our tests on five chlorides and bromides, the gap in r²SCAN with a U was up to 1.5 eV too narrow.", "r²SCAN+U+rVV10 can choose the wrong magnetic order, or give one to a crystal that really has none."], "caution": "The crystal's structure or ground state is in some doubt; see the notes after the results.", "structure": {"cell": {"a": 7.165, "b": 6.906, "c": 8.45, "alpha": 72.85, "beta": 88.9, "gamma": 90.33}, "sites": [["Cs", "1a", 0, 0, 0], ["Sn", "2i", 0.4439, 0.4873, 0.2589], ["V", "1g", 0, 0.5, 0.5], ["Br", "2i", 0.0578, 0.4144, 0.2218], ["Br", "2i", 0.246, 0.778, 0.4043], ["Br", "2i", 0.248, 0.2476, 0.6277], ["Br", "2i", 0.46, 0.7741, 0.9544]], "relaxed_in": "r²SCAN+U+rVV10 (U = 1 eV on V)", "starting_structure": "a calculated one from the Alexandria database"}, "values": {"mean_charges_e": {"Cs": 0.86, "Sn": 1.19, "V": 1.62, "Br": -0.61}, "mean_basin_volumes_Å3": {"Cs": 38.1, "Sn": 24.9, "V": 10.3, "Br": 37.3}}, "ground_state": {"method": "r²SCAN+U+rVV10", "program": "our DFT code", "energy_above_hull_meV_per_atom": 43, "magnetic_order": "ferromagnetic", "kind_of_order_is_decided_in_this_method": false}, "notes_on_the_results": {"notes": ["The remaining notes are on the crystal's structure and ground state.", "The magnetic order is undecided, since the lowest states are too close to rank with confidence.", "The gap depends on the order: in r²SCAN+U+rVV10 and on the same k-points, another state, with opposed spins and no net moment, has a gap that is 0.12 eV wider."]}, "run_times": {"this_property": ["Our DFT code, r²SCAN+U+rVV10 single point with Bader charges (12 atoms, 96 k-points, spin-polarised): 1.8 min on 16 vCPUs (Intel Xeon)."]}}